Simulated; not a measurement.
{"formula": "K2CuP", "space_group": "Cmcm", "property": "Seebeck coefficient against doping and temperature", "of": {"carriers": "holes"}, "method": {"name": "Boltzmann equation at a constant relaxation time, on r²SCAN's bands with spin–orbit coupling and without rVV10", "program": "The DFT code and BoltzTraP2 26.3.1", "known_error": "In our only tests with gaps over 1 eV in r²SCAN, on three oxides and TiCoSb, whose gaps reach 2.2 eV, it fell short of all 14 measured coefficients, typically by a third."}, "notes": ["BoltzTraP2 interpolated the bands from 220 k-points that symmetry leaves distinct, and misses further points near the edges by about 1 meV.", "Each mass is that of one parabolic band with as many holes and the same conductivity or Seebeck coefficient.", "The values without an axis are for grains of all orientations side by side.", "While one sign of carrier conducts, the coefficient depends on how the relaxation time changes with energy, and not on its length. The second set of values has scattering in proportion to the density of states, which in doped crystals missed measurements by more, nearly always falling short, and sometimes had the wrong sign.", "Doping only moves the Fermi level in the static crystal's bands, which is crude at 10²¹ per cm³. Phonon drag and polarons are left out, and whether the crystal can be so doped or so heated isn't calculated.", "The remaining notes are on the crystal's structure and ground state.", "The gap in r²SCAN+rVV10 is typically 20 to 30% too narrow, by our tests."], "caution": "Some of these results are doubtful; see the notes after them.", "structure": {"cell": {"a": 9.767, "b": 7.371, "c": 5.651}, "sites": [["K", "8g", 0.1684, 0.3571, 0.25], ["Cu", "4a", 0, 0, 0], ["P", "4c", 0, 0.7668, 0.25]], "relaxed_in": "r²SCAN+rVV10", "starting_structure": "a calculated one from the Materials Project"}, "values": {"net_doping_per_cm3": [1e+18, 1e+19, 1e+20, 1e+21], "seebeck_coefficient_microvolt_per_K": {"300 K": [651, 454, 268, 121], "600 K": [765, 567, 371, 186], "900 K": [762, 617, 420, 227]}, "seebeck_coefficient_with_scattering_by_density_of_states_microvolt_per_K": {"300 K": [546, 349, 163, 59], "600 K": [689, 491, 298, 148], "900 K": [138, 564, 378, 203]}, "seebeck_coefficient_by_axis_microvolt_per_K": {"a": {"300 K": [582, 384, 193, 36], "600 K": [680, 482, 286, 106], "900 K": [630, 542, 347, 162]}, "b": {"300 K": [668, 471, 282, 111], "600 K": [734, 536, 338, 136], "900 K": [734, 563, 365, 164]}, "c": {"300 K": [669, 472, 287, 145], "600 K": [802, 604, 408, 223], "900 K": [790, 650, 452, 257]}}, "conductivity_over_relaxation_time_1e18_per_ohm_m_s": {"300 K": [0.0088, 0.088, 0.84, 6.7], "600 K": [0.0064, 0.064, 0.63, 5.7], "900 K": [0.0057, 0.056, 0.55, 5.2]}, "conductivity_over_relaxation_time_by_axis_1e18_per_ohm_m_s": {"a": {"300 K": [0.0054, 0.053, 0.46, 1.7], "600 K": [0.002, 0.02, 0.19, 1.2], "900 K": [0.0013, 0.012, 0.12, 0.9]}, "b": {"300 K": [0.0097, 0.097, 0.96, 8.5], "600 K": [0.0068, 0.068, 0.67, 5.7], "900 K": [0.0049, 0.048, 0.47, 4.1]}, "c": {"300 K": [0.011, 0.11, 1.1, 9.7], "600 K": [0.01, 0.1, 1.0, 10], "900 K": [0.011, 0.11, 1.1, 11]}}, "undoped_seebeck_coefficient_microvolt_per_K": {"900 K": -648}, "undoped_seebeck_coefficient_with_scattering_by_density_of_states_microvolt_per_K": {"900 K": -736}, "undoped_seebeck_coefficient_by_axis_microvolt_per_K": {"a": {"900 K": -724}, "b": {"900 K": -513}, "c": {"900 K": -663}}, "undoped_conductivity_over_relaxation_time_1e18_per_ohm_m_s": {"900 K": 0.0034}, "undoped_conductivity_over_relaxation_time_by_axis_1e18_per_ohm_m_s": {"a": {"900 K": 0.0016}, "b": {"900 K": 0.0017}, "c": {"900 K": 0.0069}}, "undoped_carriers_of_each_sign_per_cm3": {"900 K": 5.3e+16}, "fermi_level_below_the_valence_band_top_eV": {"300 K": [-0.12, -0.06, 0.0, 0.08], "600 K": [-0.33, -0.21, -0.09, 0.05], "900 K": [-0.55, -0.37, -0.19, 0.01]}, "conductivity_mass_in_electron_masses": {"300 K": [3.2, 3.2, 3.4, 4.2], "600 K": [4.4, 4.4, 4.5, 4.9], "900 K": [5.1, 5.1, 5.1, 5.4]}, "seebeck_mass_in_electron_masses": {"300 K": [3.4, 3.4, 3.7, 4.6], "600 K": [4.1, 4.1, 4.1, 4.2], "900 K": [4.0, 4.0, 4.1, 4.0]}, "highest_power_factor_over_relaxation_time_1e10_W_per_m_K2_s": {"300 K": 10, "600 K": 20, "900 K": 27}, "doping_at_that_power_factor_per_cm3": {"300 K": 8e+20, "600 K": 1e+21, "900 K": 1e+21}, "seebeck_coefficient_at_that_power_factor_microvolt_per_K": {"300 K": 137, "600 K": 186, "900 K": 227}, "gap_of_these_bands_eV": 1.31}, "ground_state": {"method": "r²SCAN+rVV10", "program": "dft", "energy_above_hull_meV_per_atom": 0, "magnetic_order": "none"}, "notes_on_the_results": {"notes": ["The undoped crystal's own electrons and holes change the coefficient by 10 μV/K or more up to 10¹⁸ per cm³ at 900 K, and the second set's often at heavier doping and lower temperature too. Those values hang on the gap, and on giving electrons and holes the same relaxation time. r²SCAN usually makes a gap too narrow. HSE06 gives these bands a gap of 1.88 eV.", "The bands have a gap of 1.31 eV, against a gap of 1.31 eV without spin–orbit coupling.", "Within 0.3 eV of their top, the valence bands have maxima at the zone-boundary point k = (1, 0, 0) (one valley) and at Γ (one valley, 0.06 eV lower). Here k is in the reciprocal axes of the conventional cell. Valleys with a barrier of under 15 meV between them count as one.", "The undoped values hang on the gap, and the coefficient above all on the assumption that electrons and holes have the same relaxation time. At 900 K they hold only for a perfect crystal, since a real one's defects can outnumber so few carriers. At 300 and 600 K the gap is too wide for the sums to give them.", "The highest power factor is sought among the dopings of 10¹⁷ to 10²¹ per cm³ that give the coefficient the carriers' own sign, and leave the Fermi level within 0.5 eV of the gap. At 600 and 900 K it is still rising at one of those limits."]}, "run_times": {"this_property": ["r²SCAN single point, 2 runs (8 atoms): 8 s (48 k-points) and 11 s (192 k-points) on 4 vCPUs (AMD EPYC).", "r²SCAN single point with band energies, 2 runs (8 atoms, 48 k-points): 8 s (bands at 8 k-points) and 15 s (bands at 70 k-points) on 4 vCPUs (AMD EPYC).", "r²SCAN+SOC single point with band energies, 3 runs (8 atoms, 48 k-points): from 11 s (bands at 42 k-points) to 22 s (bands at 141 k-points) on 16 vCPUs (AMD EPYC), summing to 47 s.", "BoltzTraP2, band interpolation and Boltzmann transport (8 atoms, 7 bands, 220 irreducible k-points): 4 s on 4 vCPUs (AMD EPYC).", "BoltzTraP2, band interpolation and search for valleys (8 atoms, 7 bands, 220 irreducible k-points): 2 s on 4 vCPUs (AMD EPYC).", "Together these used 16 vCPU-minutes."]}}